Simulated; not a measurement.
{"material": "amorphous Ga₀.₆Ta₀.₄O₁.₉ on 4H-SiC", "family": "amorphous insulators on GaN and silicon carbide", "design": {"channel": "4H-SiC", "host": "Ga", "guest": "Ta", "share": 0.4, "nitrogen": 0}, "what": "one periodic stack of amorphous Ga₀.₆Ta₀.₄O₁.₉ and 4H-SiC(0001), with two interfaces", "formula": "Ga22Ta14C120H24O80Si120", "method": "Quenched from the melt with the learned potential PET-MAD, and partly relaxed in r²SCAN with the channel's inner planes held. The barriers use this stack's line-up, HSE06 edges for the channel, and dielectric-dependent PBE0 edges for the vibrating glass. The channel is two mirrored halves, whose backs are capped with hydrogen and face each other across a gap.", "check_against_measurements": {"summary": "Barriers for holes were compared with 18 photoemission values from three groups, mostly of simple oxides on GaN. A change of insulator within one group's values was 0.63 eV off, against 1.03 eV for predicting no change, but among the metal oxides alone it was hardly better than predicting no change. Barriers for electrons failed the same check (1.6 eV off, no better than no change), and oxynitrides, the interface's own dipole and the other properties are unchecked.", "properties": {"barrier for holes": {"bar": "missed, with an error in a change of 0.63 eV, where 0.5 was allowed and predicting no change gives 1.03", "least_change_taken_as_resolved": "0.65 eV"}}, "failed": {"barrier for electrons": "an error in a change of 1.63 eV, against a bar of 0.50 and 1.60 for predicting no change"}}, "known_limit": "Against 12 measured cases on GaN and SiC, ten of this method's conduction edges were within about 0.8 eV, as often high as low. MgO's was about 3 eV too low, and that of an oxide of Al and Ti 1.5 eV too high. So a change in the barrier for electrons between insulators was no better than predicting none.", "caveats": ["By our own rule, a cell is partly crystallised if its cations' strongest Bragg peak is over half a perfect crystal's. Glassy ones have 0.15 to 0.4 of it, and some lie between.", "The hybrid's gaps of these glasses can miss those of real films by about 2 eV either way. Silica's is 9.9 eV against a measured 8.9 (Afanas'ev and Stesmans, 2000), and MgO's barriers on GaN are 2.3 eV for holes and 0.1 for electrons, against a measured 1.2 and 2.8 (Supardan and colleagues, 2019)."], "quench_ps": 13.8, "partly_crystallised": false, "strongest_bragg_peak_of_the_cations": 0.246, "barriers_ev": {"electrons": 0.041, "holes": 2.714}, "r2scan_gap_at_one_k_point_ev": 2.096, "largest_force_left_ev_angstrom": 0.092, "structure_from_learned_potential": {"lattice_angstrom": [[9.228, 5.328, 0.0], [-9.228, 5.328, 0.0], [0.0, 0.0, 45.554]], "sites_fractional": [["Si", 0.9981, 0.5028, 0.6022], ["Si", 0.1637, 0.8284, 0.6041], ["Si", 0.9996, 0.9996, 0.6023], ["Si", 0.1649, 0.3318, 0.6014], ["Si", 0.334, 0.6695, 0.6004], ["Si", 0.3283, 0.1656, 0.6017], ["Si", 0.4959, 0.5029, 0.602], ["Si", 0.6675, 0.836, 0.6007], ["Si", 0.5057, 0.0034, 0.6012], ["Si", 0.6601, 0.3336, 0.6031], ["Si", 0.8308, 0.669, 0.6001], ["Si", 0.8347, 0.1697, 0.5997], ["C", 0.1662, 0.6674, 0.5878], ["C", 0.3328, 0.9986, 0.5898], ["C", 0.1633, 0.1648, 0.5874], ["C", 0.3302, 0.5, 0.5877], ["C", 0.5017, 0.8356, 0.5871], ["C", 0.4952, 0.3345, 0.5885], ["C", 0.6634, 0.6674, 0.5874], ["C", 0.8345, 0.0009, 0.5875], ["C", 0.6678, 0.1715, 0.5873], ["C", 0.8289, 0.4998, 0.5884], ["C", 0.001, 0.8345, 0.5882], ["C", 0.0009, 0.3365, 0.588], ["Si", 0.1664, 0.667, 0.5466], ["Si", 0.3328, 0.9993, 0.5472], ["Si", 0.1658, 0.166, 0.5463], ["Si", 0.3326, 0.4996, 0.5463], ["Si", 0.5004, 0.8339, 0.546], ["Si", 0.4992, 0.3337, 0.5468], ["Si", 0.6658, 0.6665, 0.5461], ["Si", 0.8337, 0.9999, 0.5462], ["Si", 0.6668, 0.1679, 0.5462], ["Si", 0.8323, 0.4996, 0.5468], ["Si", 0.0008, 0.8338, 0.5466], ["Si", 0.0005, 0.3343, 0.5464], ["C", 0.1667, 0.5, 0.5326], ["C", 0.3333, 0.8333, 0.5326], ["C", 0.1667, 1.0, 0.5326], ["C", 0.3333, 0.3333, 0.5326], ["C", 0.5, 0.6667, 0.5326], ["C", 0.5, 0.1667, 0.5326], ["C", 0.6667, 0.5, 0.5326], ["C", 0.8333, 0.8333, 0.5326], ["C", 0.6667, 1.0, 0.5326], ["C", 0.8333, 0.3333, 0.5326], ["C", 0.0, 0.6667, 0.5326], ["C", 0.0, 0.1667, 0.5326], ["Si", 0.1667, 0.5, 0.491], ["Si", 0.3333, 0.8333, 0.491], ["Si", 0.1667, 1.0, 0.491], ["Si", 0.3333, 0.3333, 0.491], ["Si", 0.5, 0.6667, 0.491], ["Si", 0.5, 0.1667, 0.491], ["Si", 0.6667, 0.5, 0.491], ["Si", 0.8333, 0.8333, 0.491], ["Si", 0.6667, 1.0, 0.491], ["Si", 0.8333, 0.3333, 0.491], ["Si", 0.0, 0.6667, 0.491], ["Si", 0.0, 0.1667, 0.491], ["C", 0.1667, 0.6667, 0.4772], ["C", 0.3333, 0.0, 0.4772], ["C", 0.1667, 0.1667, 0.4772], ["C", 0.3333, 0.5, 0.4772], ["C", 0.5, 0.8333, 0.4772], ["C", 0.5, 0.3333, 0.4772], ["C", 0.6667, 0.6667, 0.4772], ["C", 0.8333, 0.0, 0.4772], ["C", 0.6667, 0.1667, 0.4772], ["C", 0.8333, 0.5, 0.4772], ["C", 0.0, 0.8333, 0.4772], ["C", 0.0, 0.3333, 0.4772], ["Si", 0.1667, 0.6667, 0.4357], ["Si", 0.3333, 0.0, 0.4357], ["Si", 0.1667, 0.1667, 0.4357], ["Si", 0.3333, 0.5, 0.4357], ["Si", 0.5, 0.8333, 0.4357], ["Si", 0.5, 0.3333, 0.4357], ["Si", 0.6667, 0.6667, 0.4357], ["Si", 0.8333, 0.0, 0.4357], ["Si", 0.6667, 0.1667, 0.4357], ["Si", 0.8333, 0.5, 0.4357], ["Si", 0.0, 0.8333, 0.4357], ["Si", 0.0, 0.3333, 0.4357], ["C", 1.0, 0.5, 0.4221], ["C", 0.1667, 0.8333, 0.4221], ["C", 0.0, 0.0, 0.4221], ["C", 0.1667, 0.3333, 0.4221], ["C", 0.3333, 0.6667, 0.4221], ["C", 0.3333, 0.1667, 0.4221], ["C", 0.5, 0.5, 0.4221], ["C", 0.6667, 0.8333, 0.4221], ["C", 0.5, 1.0, 0.4221], ["C", 0.6667, 0.3333, 0.4221], ["C", 0.8333, 0.6667, 0.4221], ["C", 0.8333, 0.1667, 0.4221], ["Si", 1.0, 0.5, 0.3805], ["Si", 0.1667, 0.8333, 0.3805], ["Si", 0.0, 0.0, 0.3805], ["Si", 0.1667, 0.3333, 0.3805], ["Si", 0.3333, 0.6667, 0.3805], ["Si", 0.3333, 0.1667, 0.3805], ["Si", 0.5, 0.5, 0.3805], ["Si", 0.6667, 0.8333, 0.3805], ["Si", 0.5, 1.0, 0.3805], ["Si", 0.6667, 0.3333, 0.3805], ["Si", 0.8333, 0.6667, 0.3805], ["Si", 0.8333, 0.1667, 0.3805], ["C", 0.1667, 0.6667, 0.3666], ["C", 0.3333, 0.0, 0.3666], ["C", 0.1667, 0.1667, 0.3666], ["C", 0.3333, 0.5, 0.3666], ["C", 0.5, 0.8333, 0.3666], ["C", 0.5, 0.3333, 0.3666], ["C", 0.6667, 0.6667, 0.3666], ["C", 0.8333, 0.0, 0.3666], ["C", 0.6667, 0.1667, 0.3666], ["C", 0.8333, 0.5, 0.3666], ["C", 0.0, 0.8333, 0.3666], ["C", 0.0, 0.3333, 0.3666], ["H", 0.1667, 0.6667, 0.3432], ["H", 0.3333, 0.0, 0.3432], ["H", 0.1667, 0.1667, 0.3432], ["H", 0.3333, 0.5, 0.3432], ["H", 0.5, 0.8333, 0.3432], ["H", 0.5, 0.3333, 0.3432], ["H", 0.6667, 0.6667, 0.3432], ["H", 0.8333, 0.0, 0.3432], ["H", 0.6667, 0.1667, 0.3432], ["H", 0.8333, 0.5, 0.3432], ["H", 0.0, 0.8333, 0.3432], ["H", 0.0, 0.3333, 0.3432], ["Si", 0.0034, 0.5049, 0.9983], ["Si", 0.173, 0.8367, 0.9991], ["Si", 0.0026, 0.0035, 0.9999], ["Si", 0.1672, 0.3338, 0.9996], ["Si", 0.3404, 0.6702, 0.002], ["Si", 0.3365, 0.1739, 0.9999], ["Si", 0.5033, 0.5061, 0.001], ["Si", 0.6717, 0.8372, 0.0009], ["Si", 0.503, 0.0007, 0.9998], ["Si", 0.6653, 0.3326, 0.9975], ["Si", 0.8371, 0.6699, 0.9996], ["Si", 0.8365, 0.1702, 0.9983], ["C", 0.1705, 0.6701, 0.0135], ["C", 0.3359, 0.0044, 0.0129], ["C", 0.1683, 0.169, 0.0138], ["C", 0.333, 0.4992, 0.0145], ["C", 0.5058, 0.8372, 0.015], ["C", 0.5031, 0.3375, 0.0138], ["C", 0.6715, 0.6703, 0.014], ["C", 0.8366, 0.0039, 0.0138], ["C", 0.6694, 0.1689, 0.0127], ["C", 0.8337, 0.5008, 0.0122], ["C", 0.0048, 0.8361, 0.0131], ["C", 0.0027, 0.3374, 0.0126], ["Si", 0.1668, 0.6671, 0.055], ["Si", 0.3335, 0.0007, 0.0548], ["Si", 0.1669, 0.1671, 0.0552], ["Si", 0.3326, 0.4991, 0.0556], ["Si", 0.5014, 0.8345, 0.0557], ["Si", 0.5008, 0.3339, 0.055], ["Si", 0.6678, 0.6672, 0.0554], ["Si", 0.8337, 0.0009, 0.0551], ["Si", 0.6674, 0.1673, 0.0545], ["Si", 0.833, 0.4997, 0.0544], ["Si", 0.001, 0.8338, 0.0549], ["Si", 0.0004, 0.3342, 0.0546], ["C", 0.1667, 0.5, 0.069], ["C", 0.3333, 0.8333, 0.069], ["C", 0.1667, 1.0, 0.069], ["C", 0.3333, 0.3333, 0.069], ["C", 0.5, 0.6667, 0.069], ["C", 0.5, 0.1667, 0.069], ["C", 0.6667, 0.5, 0.069], ["C", 0.8333, 0.8333, 0.069], ["C", 0.6667, 1.0, 0.069], ["C", 0.8333, 0.3333, 0.069], ["C", 0.0, 0.6667, 0.069], ["C", 0.0, 0.1667, 0.069], ["Si", 0.1667, 0.5, 0.1105], ["Si", 0.3333, 0.8333, 0.1105], ["Si", 0.1667, 1.0, 0.1105], ["Si", 0.3333, 0.3333, 0.1105], ["Si", 0.5, 0.6667, 0.1105], ["Si", 0.5, 0.1667, 0.1105], ["Si", 0.6667, 0.5, 0.1105], ["Si", 0.8333, 0.8333, 0.1105], ["Si", 0.6667, 1.0, 0.1105], ["Si", 0.8333, 0.3333, 0.1105], ["Si", 0.0, 0.6667, 0.1105], ["Si", 0.0, 0.1667, 0.1105], ["C", 0.1667, 0.6667, 0.1244], ["C", 0.3333, 0.0, 0.1244], ["C", 0.1667, 0.1667, 0.1244], ["C", 0.3333, 0.5, 0.1244], ["C", 0.5, 0.8333, 0.1244], ["C", 0.5, 0.3333, 0.1244], ["C", 0.6667, 0.6667, 0.1244], ["C", 0.8333, 0.0, 0.1244], ["C", 0.6667, 0.1667, 0.1244], ["C", 0.8333, 0.5, 0.1244], ["C", 0.0, 0.8333, 0.1244], ["C", 0.0, 0.3333, 0.1244], ["Si", 0.1667, 0.6667, 0.1658], ["Si", 0.3333, 0.0, 0.1658], ["Si", 0.1667, 0.1667, 0.1658], ["Si", 0.3333, 0.5, 0.1658], ["Si", 0.5, 0.8333, 0.1658], ["Si", 0.5, 0.3333, 0.1658], ["Si", 0.6667, 0.6667, 0.1658], ["Si", 0.8333, 0.0, 0.1658], ["Si", 0.6667, 0.1667, 0.1658], ["Si", 0.8333, 0.5, 0.1658], ["Si", 0.0, 0.8333, 0.1658], ["Si", 0.0, 0.3333, 0.1658], ["C", 1.0, 0.5, 0.1795], ["C", 0.1667, 0.8333, 0.1795], ["C", 0.0, 0.0, 0.1795], ["C", 0.1667, 0.3333, 0.1795], ["C", 0.3333, 0.6667, 0.1795], ["C", 0.3333, 0.1667, 0.1795], ["C", 0.5, 0.5, 0.1795], ["C", 0.6667, 0.8333, 0.1795], ["C", 0.5, 1.0, 0.1795], ["C", 0.6667, 0.3333, 0.1795], ["C", 0.8333, 0.6667, 0.1795], ["C", 0.8333, 0.1667, 0.1795], ["Si", 1.0, 0.5, 0.2211], ["Si", 0.1667, 0.8333, 0.2211], ["Si", 0.0, 0.0, 0.2211], ["Si", 0.1667, 0.3333, 0.2211], ["Si", 0.3333, 0.6667, 0.2211], ["Si", 0.3333, 0.1667, 0.2211], ["Si", 0.5, 0.5, 0.2211], ["Si", 0.6667, 0.8333, 0.2211], ["Si", 0.5, 1.0, 0.2211], ["Si", 0.6667, 0.3333, 0.2211], ["Si", 0.8333, 0.6667, 0.2211], ["Si", 0.8333, 0.1667, 0.2211], ["C", 0.1667, 0.6667, 0.2349], ["C", 0.3333, 0.0, 0.2349], ["C", 0.1667, 0.1667, 0.2349], ["C", 0.3333, 0.5, 0.2349], ["C", 0.5, 0.8333, 0.2349], ["C", 0.5, 0.3333, 0.2349], ["C", 0.6667, 0.6667, 0.2349], ["C", 0.8333, 0.0, 0.2349], ["C", 0.6667, 0.1667, 0.2349], ["C", 0.8333, 0.5, 0.2349], ["C", 0.0, 0.8333, 0.2349], ["C", 0.0, 0.3333, 0.2349], ["H", 0.1667, 0.6667, 0.2584], ["H", 0.3333, 0.0, 0.2584], ["H", 0.1667, 0.1667, 0.2584], ["H", 0.3333, 0.5, 0.2584], ["H", 0.5, 0.8333, 0.2584], ["H", 0.5, 0.3333, 0.2584], ["H", 0.6667, 0.6667, 0.2584], ["H", 0.8333, 0.0, 0.2584], ["H", 0.6667, 0.1667, 0.2584], ["H", 0.8333, 0.5, 0.2584], ["H", 0.0, 0.8333, 0.2584], ["H", 0.0, 0.3333, 0.2584], ["O", 0.2353, 0.8741, 0.8642], ["Ta", 0.695, 0.048, 0.6634], ["Ta", 0.0378, 0.7975, 0.8778], ["O", 0.1248, 0.2909, 0.8447], ["Ta", 0.8353, 0.816, 0.6662], ["O", 0.5409, 0.0133, 0.6363], ["O", 0.2447, 0.5585, 0.8627], ["O", 0.5899, 0.8925, 0.9128], ["O", 0.0372, 0.6907, 0.7498], ["O", 0.8157, 0.9812, 0.6836], ["O", 0.1664, 0.3134, 0.6373], ["Ga", 0.5093, 0.2756, 0.6684], ["O", 0.8889, 0.0091, 0.915], ["O", 0.328, 0.7371, 0.9184], ["Ta", 0.4121, 0.5974, 0.7668], ["Ga", 0.9809, 0.1864, 0.9373], ["Ga", 0.868, 0.5727, 0.7711], ["O", 0.7347, 0.188, 0.6907], ["O", 0.8773, 0.8242, 0.7415], ["Ta", 0.3164, 0.8739, 0.8267], ["O", 0.8633, 0.667, 0.8045], ["O", 0.6779, 0.8292, 0.9644], ["O", 0.3548, 0.2973, 0.6845], ["O", 0.8857, 0.1924, 0.8013], ["O", 0.3235, 0.8125, 0.7816], ["Ga", 0.607, 0.7966, 0.8279], ["O", 0.9932, 0.5085, 0.6372], ["O", 0.3694, 0.6834, 0.9673], ["O", 0.4624, 0.3488, 0.9158], ["O", 0.4652, 0.477, 0.7492], ["O", 0.0077, 0.5208, 0.9627], ["Ta", 0.3101, 0.4554, 0.8329], ["O", 0.3124, 0.5512, 0.6896], ["Ga", 0.7585, 0.8803, 0.7611], ["O", 0.908, 0.3951, 0.848], ["O", 0.6861, 0.7863, 0.8614], ["O", 0.6511, 0.3232, 0.9619], ["O", 0.1387, 0.6992, 0.8198], ["O", 0.1525, 0.811, 0.6398], ["O", 0.0657, 0.3458, 0.9105], ["Ga", 0.8572, 0.8521, 0.9406], ["O", 0.6515, 0.6802, 0.917], ["Ta", 0.1802, 0.1909, 0.6664], ["Ga", 0.919, 0.8574, 0.8168], ["Ga", 0.1542, 0.6237, 0.7791], ["O", 0.3413, 0.0393, 0.8057], ["O", 0.3214, 0.3127, 0.8082], ["O", 0.8462, 0.1754, 0.9629], ["Ta", 0.0478, 0.8407, 0.7258], ["O", 0.3651, 0.5289, 0.9164], ["O", 0.8528, 0.6874, 0.9631], ["O", 0.4885, 0.5208, 0.638], ["Ta", 0.5097, 0.7278, 0.9357], ["O", 0.3543, 0.6794, 0.636], ["O", 0.2431, 0.5763, 0.7443], ["Ga", 0.0394, 0.6529, 0.6645], ["O", 0.6762, 0.8424, 0.6374], ["O", 0.654, 0.6926, 0.6831], ["O", 0.6269, 0.3658, 0.7008], ["O", 0.5643, 0.7729, 0.7541], ["Ga", 0.9639, 0.2441, 0.7657], ["O", 0.4024, 0.0601, 0.9143], ["Ga", 0.0076, 0.6715, 0.9428], ["Ta", 0.9296, 0.2392, 0.8406], ["O", 0.8353, 0.162, 0.6357], ["O", 0.0708, 0.0204, 0.6966], ["O", 0.7946, 0.0901, 0.8625], ["O", 0.0849, 0.2713, 0.6936], ["O", 0.7661, 0.8754, 0.8015], ["O", 0.0689, 0.0131, 0.7976], ["O", 0.1383, 0.2401, 0.7591], ["Ta", 0.4659, 0.6497, 0.6653], ["O", 0.64, 0.3268, 0.6385], ["O", 0.4969, 0.5197, 0.9655], ["O", 0.9597, 0.4854, 0.7897], ["O", 0.955, 0.3492, 0.7353], ["O", 0.4883, 0.6224, 0.8079], ["O", 0.426, 0.0823, 0.6808], ["Ga", 0.9557, 0.0998, 0.7118], ["O", 0.4218, 0.2067, 0.7601], ["O", 0.1958, 0.9852, 0.7492], ["O", 0.2364, 0.5134, 0.7973], ["O", 0.9996, 0.9982, 0.6393], ["Ga", 0.7402, 0.9354, 0.8872], ["O", 0.1679, 0.3214, 0.9624], ["Ta", 0.2325, 0.1628, 0.7808], ["O", 0.4893, 0.8777, 0.8323], ["Ga", 0.3479, 0.3688, 0.9451], ["O", 0.3423, 0.196, 0.9638], ["O", 0.9938, 0.9115, 0.854], ["O", 0.4793, 0.9924, 0.7356], ["Ga", 0.9446, 0.5602, 0.8278], ["O", 0.5153, 0.8551, 0.6823], ["Ga", 0.3708, 0.9973, 0.7659], ["Ta", 0.3965, 0.9233, 0.6997], ["O", 0.7394, 0.4346, 0.7477], ["O", 0.8273, 0.6899, 0.6358], ["Ga", 0.4984, 0.2151, 0.9374], ["O", 0.1776, 0.8301, 0.9619], ["O", 0.9395, 0.7391, 0.6871], ["O", 0.4953, 0.9914, 0.9644], ["O", 0.196, 0.8068, 0.7016], ["Ga", 0.5286, 0.5198, 0.8953], ["Ga", 0.1276, 0.4605, 0.7109], ["Ga", 0.3506, 0.9044, 0.9366], ["O", 0.9824, 0.8092, 0.9169], ["Ga", 0.5458, 0.365, 0.7375], ["O", 0.4547, 0.4777, 0.8589], ["Ga", 0.811, 0.3735, 0.7119], ["Ta", 0.1866, 0.544, 0.9016], ["O", 0.995, 0.5143, 0.6945], ["O", 0.8499, 0.0642, 0.7451], ["O", 0.9013, 0.6303, 0.8611], ["O", 0.0624, 0.6262, 0.9054], ["O", 0.3121, 0.1653, 0.6375], ["O", 0.9974, 0.0079, 0.9641]]}, "structure_after_r2scan": {"lattice_angstrom": [[9.228, 5.328, 0.0], [-9.228, 5.328, 0.0], [0.0, 0.0, 45.554]], "sites_fractional": [["Si", 0.9981, 0.5014, 0.6023], ["Si", 0.1629, 0.827, 0.6041], ["Si", 0.9989, 0.9981, 0.6017], ["Si", 0.1642, 0.3301, 0.6014], ["Si", 0.3332, 0.6679, 0.6005], ["Si", 0.3283, 0.1642, 0.6014], ["Si", 0.4956, 0.5011, 0.6018], ["Si", 0.6665, 0.8344, 0.6006], ["Si", 0.5039, 0.0014, 0.601], ["Si", 0.6594, 0.3318, 0.6031], ["Si", 0.8301, 0.668, 0.6], ["Si", 0.8338, 0.1683, 0.5996], ["C", 0.1658, 0.6661, 0.5879], ["C", 0.3319, 0.9974, 0.5897], ["C", 0.1633, 0.1639, 0.5874], ["C", 0.3296, 0.4986, 0.5878], ["C", 0.5004, 0.834, 0.5871], ["C", 0.4951, 0.3333, 0.5885], ["C", 0.6628, 0.6661, 0.5874], ["C", 0.8337, 0.9999, 0.5875], ["C", 0.667, 0.1699, 0.5874], ["C", 0.8287, 0.4988, 0.5888], ["C", 0.0004, 0.8331, 0.5881], ["C", 0.0003, 0.3351, 0.5881], ["Si", 0.1665, 0.6667, 0.5466], ["Si", 0.3327, 0.9989, 0.5471], ["Si", 0.1658, 0.1659, 0.5462], ["Si", 0.3324, 0.4993, 0.5463], ["Si", 0.5002, 0.8335, 0.546], ["Si", 0.4992, 0.3335, 0.5467], ["Si", 0.6655, 0.6663, 0.5461], ["Si", 0.8335, 0.9996, 0.5461], ["Si", 0.6667, 0.1677, 0.5462], ["Si", 0.8321, 0.4993, 0.5468], ["Si", 0.0007, 0.8335, 0.5465], ["Si", 0.0005, 0.3341, 0.5464], ["C", 0.1667, 0.5, 0.5326], ["C", 0.3333, 0.8333, 0.5326], ["C", 0.1667, 1.0, 0.5326], ["C", 0.3333, 0.3333, 0.5326], ["C", 0.5, 0.6667, 0.5326], ["C", 0.5, 0.1667, 0.5326], ["C", 0.6667, 0.5, 0.5326], ["C", 0.8333, 0.8333, 0.5326], ["C", 0.6667, 1.0, 0.5326], ["C", 0.8333, 0.3333, 0.5326], ["C", 0.0, 0.6667, 0.5326], ["C", 0.0, 0.1667, 0.5326], ["Si", 0.1667, 0.5, 0.491], ["Si", 0.3333, 0.8333, 0.491], ["Si", 0.1667, 1.0, 0.491], ["Si", 0.3333, 0.3333, 0.491], ["Si", 0.5, 0.6667, 0.491], ["Si", 0.5, 0.1667, 0.491], ["Si", 0.6667, 0.5, 0.491], ["Si", 0.8333, 0.8333, 0.491], ["Si", 0.6667, 1.0, 0.491], ["Si", 0.8333, 0.3333, 0.491], ["Si", 0.0, 0.6667, 0.491], ["Si", 0.0, 0.1667, 0.491], ["C", 0.1667, 0.6667, 0.4772], ["C", 0.3333, 0.0, 0.4772], ["C", 0.1667, 0.1667, 0.4772], ["C", 0.3333, 0.5, 0.4772], ["C", 0.5, 0.8333, 0.4772], ["C", 0.5, 0.3333, 0.4772], ["C", 0.6667, 0.6667, 0.4772], ["C", 0.8333, 0.0, 0.4772], ["C", 0.6667, 0.1667, 0.4772], ["C", 0.8333, 0.5, 0.4772], ["C", 0.0, 0.8333, 0.4772], ["C", 0.0, 0.3333, 0.4772], ["Si", 0.1667, 0.6667, 0.4357], ["Si", 0.3333, 0.0, 0.4357], ["Si", 0.1667, 0.1667, 0.4357], ["Si", 0.3333, 0.5, 0.4357], ["Si", 0.5, 0.8333, 0.4357], ["Si", 0.5, 0.3333, 0.4357], ["Si", 0.6667, 0.6667, 0.4357], ["Si", 0.8333, 0.0, 0.4357], ["Si", 0.6667, 0.1667, 0.4357], ["Si", 0.8333, 0.5, 0.4357], ["Si", 0.0, 0.8333, 0.4357], ["Si", 0.0, 0.3333, 0.4357], ["C", 1.0, 0.5, 0.4221], ["C", 0.1667, 0.8333, 0.4221], ["C", 0.0, 0.0, 0.4221], ["C", 0.1667, 0.3333, 0.4221], ["C", 0.3333, 0.6667, 0.4221], ["C", 0.3333, 0.1667, 0.4221], ["C", 0.5, 0.5, 0.4221], ["C", 0.6667, 0.8333, 0.4221], ["C", 0.5, 1.0, 0.4221], ["C", 0.6667, 0.3333, 0.4221], ["C", 0.8333, 0.6667, 0.4221], ["C", 0.8333, 0.1667, 0.4221], ["Si", 1.0, 0.5, 0.3805], ["Si", 0.1667, 0.8333, 0.3805], ["Si", 0.0, 0.0, 0.3805], ["Si", 0.1667, 0.3333, 0.3805], ["Si", 0.3333, 0.6667, 0.3805], ["Si", 0.3333, 0.1667, 0.3805], ["Si", 0.5, 0.5, 0.3805], ["Si", 0.6667, 0.8333, 0.3805], ["Si", 0.5, 1.0, 0.3805], ["Si", 0.6667, 0.3333, 0.3805], ["Si", 0.8333, 0.6667, 0.3805], ["Si", 0.8333, 0.1667, 0.3805], ["C", 0.1667, 0.6667, 0.3666], ["C", 0.3333, 0.0, 0.3666], ["C", 0.1667, 0.1667, 0.3666], ["C", 0.3333, 0.5, 0.3666], ["C", 0.5, 0.8333, 0.3666], ["C", 0.5, 0.3333, 0.3666], ["C", 0.6667, 0.6667, 0.3666], ["C", 0.8333, 0.0, 0.3666], ["C", 0.6667, 0.1667, 0.3666], ["C", 0.8333, 0.5, 0.3666], ["C", 0.0, 0.8333, 0.3666], ["C", 0.0, 0.3333, 0.3666], ["H", 0.1667, 0.6667, 0.3432], ["H", 0.3333, 0.0, 0.3432], ["H", 0.1667, 0.1667, 0.3432], ["H", 0.3333, 0.5, 0.3432], ["H", 0.5, 0.8333, 0.3432], ["H", 0.5, 0.3333, 0.3432], ["H", 0.6667, 0.6667, 0.3432], ["H", 0.8333, 0.0, 0.3432], ["H", 0.6667, 0.1667, 0.3432], ["H", 0.8333, 0.5, 0.3432], ["H", 0.0, 0.8333, 0.3432], ["H", 0.0, 0.3333, 0.3432], ["Si", 0.0022, 0.5023, 0.9987], ["Si", 0.1715, 0.8342, 0.9994], ["Si", 0.0015, 0.0021, 0.0001], ["Si", 0.1666, 0.3319, 1.0], ["Si", 0.3391, 0.6683, 0.0024], ["Si", 0.3352, 0.1708, 0.0004], ["Si", 0.5018, 0.5036, 0.0012], ["Si", 0.6702, 0.8346, 0.001], ["Si", 0.5018, 0.9993, 0.0], ["Si", 0.6643, 0.3305, 0.9978], ["Si", 0.8359, 0.6676, 0.0], ["Si", 0.835, 0.1679, 0.9986], ["C", 0.1696, 0.668, 0.0136], ["C", 0.3348, 0.0022, 0.0131], ["C", 0.1673, 0.1668, 0.0139], ["C", 0.3323, 0.4979, 0.0146], ["C", 0.5049, 0.8358, 0.0149], ["C", 0.5021, 0.3358, 0.0138], ["C", 0.6702, 0.6681, 0.014], ["C", 0.8352, 0.0016, 0.0138], ["C", 0.6683, 0.1671, 0.0129], ["C", 0.8329, 0.4988, 0.0123], ["C", 0.0038, 0.8347, 0.013], ["C", 0.0017, 0.3352, 0.0127], ["Si", 0.1668, 0.6667, 0.0551], ["Si", 0.3332, 0.0002, 0.0549], ["Si", 0.1666, 0.1666, 0.0553], ["Si", 0.3323, 0.4988, 0.0556], ["Si", 0.5015, 0.8344, 0.0557], ["Si", 0.5007, 0.3338, 0.0551], ["Si", 0.6674, 0.6667, 0.0554], ["Si", 0.8333, 0.0003, 0.0551], ["Si", 0.6671, 0.1668, 0.0546], ["Si", 0.8326, 0.4992, 0.0545], ["Si", 0.001, 0.8337, 0.0549], ["Si", 0.0003, 0.3339, 0.0547], ["C", 0.1667, 0.5, 0.069], ["C", 0.3333, 0.8333, 0.069], ["C", 0.1667, 1.0, 0.069], ["C", 0.3333, 0.3333, 0.069], ["C", 0.5, 0.6667, 0.069], ["C", 0.5, 0.1667, 0.069], ["C", 0.6667, 0.5, 0.069], ["C", 0.8333, 0.8333, 0.069], ["C", 0.6667, 1.0, 0.069], ["C", 0.8333, 0.3333, 0.069], ["C", 0.0, 0.6667, 0.069], ["C", 0.0, 0.1667, 0.069], ["Si", 0.1667, 0.5, 0.1105], ["Si", 0.3333, 0.8333, 0.1105], ["Si", 0.1667, 1.0, 0.1105], ["Si", 0.3333, 0.3333, 0.1105], ["Si", 0.5, 0.6667, 0.1105], ["Si", 0.5, 0.1667, 0.1105], ["Si", 0.6667, 0.5, 0.1105], ["Si", 0.8333, 0.8333, 0.1105], ["Si", 0.6667, 1.0, 0.1105], ["Si", 0.8333, 0.3333, 0.1105], ["Si", 0.0, 0.6667, 0.1105], ["Si", 0.0, 0.1667, 0.1105], ["C", 0.1667, 0.6667, 0.1244], ["C", 0.3333, 0.0, 0.1244], ["C", 0.1667, 0.1667, 0.1244], ["C", 0.3333, 0.5, 0.1244], ["C", 0.5, 0.8333, 0.1244], ["C", 0.5, 0.3333, 0.1244], ["C", 0.6667, 0.6667, 0.1244], ["C", 0.8333, 0.0, 0.1244], ["C", 0.6667, 0.1667, 0.1244], ["C", 0.8333, 0.5, 0.1244], ["C", 0.0, 0.8333, 0.1244], ["C", 0.0, 0.3333, 0.1244], ["Si", 0.1667, 0.6667, 0.1658], ["Si", 0.3333, 0.0, 0.1658], ["Si", 0.1667, 0.1667, 0.1658], ["Si", 0.3333, 0.5, 0.1658], ["Si", 0.5, 0.8333, 0.1658], ["Si", 0.5, 0.3333, 0.1658], ["Si", 0.6667, 0.6667, 0.1658], ["Si", 0.8333, 0.0, 0.1658], ["Si", 0.6667, 0.1667, 0.1658], ["Si", 0.8333, 0.5, 0.1658], ["Si", 0.0, 0.8333, 0.1658], ["Si", 0.0, 0.3333, 0.1658], ["C", 1.0, 0.5, 0.1795], ["C", 0.1667, 0.8333, 0.1795], ["C", 0.0, 0.0, 0.1795], ["C", 0.1667, 0.3333, 0.1795], ["C", 0.3333, 0.6667, 0.1795], ["C", 0.3333, 0.1667, 0.1795], ["C", 0.5, 0.5, 0.1795], ["C", 0.6667, 0.8333, 0.1795], ["C", 0.5, 1.0, 0.1795], ["C", 0.6667, 0.3333, 0.1795], ["C", 0.8333, 0.6667, 0.1795], ["C", 0.8333, 0.1667, 0.1795], ["Si", 1.0, 0.5, 0.2211], ["Si", 0.1667, 0.8333, 0.2211], ["Si", 0.0, 0.0, 0.2211], ["Si", 0.1667, 0.3333, 0.2211], ["Si", 0.3333, 0.6667, 0.2211], ["Si", 0.3333, 0.1667, 0.2211], ["Si", 0.5, 0.5, 0.2211], ["Si", 0.6667, 0.8333, 0.2211], ["Si", 0.5, 1.0, 0.2211], ["Si", 0.6667, 0.3333, 0.2211], ["Si", 0.8333, 0.6667, 0.2211], ["Si", 0.8333, 0.1667, 0.2211], ["C", 0.1667, 0.6667, 0.2349], ["C", 0.3333, 0.0, 0.2349], ["C", 0.1667, 0.1667, 0.2349], ["C", 0.3333, 0.5, 0.2349], ["C", 0.5, 0.8333, 0.2349], ["C", 0.5, 0.3333, 0.2349], ["C", 0.6667, 0.6667, 0.2349], ["C", 0.8333, 0.0, 0.2349], ["C", 0.6667, 0.1667, 0.2349], ["C", 0.8333, 0.5, 0.2349], ["C", 0.0, 0.8333, 0.2349], ["C", 0.0, 0.3333, 0.2349], ["H", 0.1667, 0.6667, 0.2584], ["H", 0.3333, 0.0, 0.2584], ["H", 0.1667, 0.1667, 0.2584], ["H", 0.3333, 0.5, 0.2584], ["H", 0.5, 0.8333, 0.2584], ["H", 0.5, 0.3333, 0.2584], ["H", 0.6667, 0.6667, 0.2584], ["H", 0.8333, 0.0, 0.2584], ["H", 0.6667, 0.1667, 0.2584], ["H", 0.8333, 0.5, 0.2584], ["H", 0.0, 0.8333, 0.2584], ["H", 0.0, 0.3333, 0.2584], ["O", 0.2295, 0.8624, 0.8636], ["Ta", 0.6917, 0.0429, 0.6625], ["Ta", 0.0336, 0.7856, 0.878], ["O", 0.1171, 0.2761, 0.8449], ["Ta", 0.8374, 0.8135, 0.6663], ["O", 0.5355, 0.0094, 0.6363], ["O", 0.2389, 0.5431, 0.863], ["O", 0.5825, 0.8806, 0.9127], ["O", 0.0299, 0.674, 0.7493], ["O", 0.8109, 0.9765, 0.6832], ["O", 0.1637, 0.3086, 0.6374], ["Ga", 0.5013, 0.2662, 0.6676], ["O", 0.882, 0.9986, 0.9152], ["O", 0.3222, 0.7256, 0.9186], ["Ta", 0.4057, 0.5818, 0.7668], ["Ga", 0.9776, 0.1739, 0.9387], ["Ga", 0.8617, 0.5574, 0.7708], ["O", 0.7279, 0.1773, 0.6911], ["O", 0.8684, 0.8033, 0.7419], ["Ta", 0.3106, 0.8608, 0.8262], ["O", 0.8611, 0.6533, 0.8044], ["O", 0.6751, 0.8233, 0.9643], ["O", 0.3466, 0.2834, 0.6851], ["O", 0.8771, 0.1764, 0.8011], ["O", 0.3129, 0.7986, 0.7812], ["Ga", 0.6009, 0.781, 0.8276], ["O", 0.9958, 0.506, 0.6375], ["O", 0.3695, 0.6827, 0.9675], ["O", 0.4612, 0.3392, 0.9165], ["O", 0.4607, 0.4626, 0.7494], ["O", 0.0068, 0.5169, 0.963], ["Ta", 0.3035, 0.441, 0.8335], ["O", 0.3132, 0.547, 0.6899], ["Ga", 0.7532, 0.8649, 0.7609], ["O", 0.9011, 0.3803, 0.8476], ["O", 0.6789, 0.774, 0.8615], ["O", 0.6492, 0.3193, 0.9622], ["O", 0.1352, 0.6828, 0.8203], ["O", 0.1509, 0.809, 0.6399], ["O", 0.0608, 0.3344, 0.9113], ["Ga", 0.8543, 0.8454, 0.9411], ["O", 0.6476, 0.6706, 0.917], ["Ta", 0.1732, 0.1814, 0.6656], ["Ga", 0.9152, 0.8436, 0.8166], ["Ga", 0.1489, 0.6083, 0.7792], ["O", 0.3362, 0.0267, 0.805], ["O", 0.3143, 0.2962, 0.8087], ["O", 0.8432, 0.1707, 0.9632], ["Ta", 0.0386, 0.8227, 0.7255], ["O", 0.3599, 0.5178, 0.9167], ["O", 0.8513, 0.6837, 0.9634], ["O", 0.488, 0.5164, 0.6381], ["Ta", 0.5045, 0.7167, 0.936], ["O", 0.3525, 0.6758, 0.6363], ["O", 0.2355, 0.5597, 0.7446], ["Ga", 0.0421, 0.6487, 0.6648], ["O", 0.6739, 0.8409, 0.6375], ["O", 0.6547, 0.6904, 0.6829], ["O", 0.6215, 0.3555, 0.7002], ["O", 0.5579, 0.7588, 0.7551], ["Ga", 0.9567, 0.2303, 0.7656], ["O", 0.3978, 0.0506, 0.9147], ["Ga", 0.0053, 0.666, 0.9432], ["Ta", 0.9223, 0.2241, 0.8402], ["O", 0.8337, 0.1608, 0.6357], ["O", 0.0544, 0.0024, 0.6958], ["O", 0.7876, 0.0769, 0.8625], ["O", 0.0828, 0.2624, 0.6936], ["O", 0.761, 0.8595, 0.8014], ["O", 0.0653, 0.9997, 0.7976], ["O", 0.1334, 0.2296, 0.7598], ["Ta", 0.4655, 0.6454, 0.665], ["O", 0.6377, 0.3225, 0.6386], ["O", 0.4932, 0.5154, 0.9655], ["O", 0.9548, 0.4719, 0.7896], ["O", 0.9481, 0.3325, 0.7346], ["O", 0.4825, 0.6052, 0.8081], ["O", 0.4207, 0.0744, 0.6812], ["Ga", 0.9489, 0.0917, 0.7113], ["O", 0.4145, 0.193, 0.7592], ["O", 0.1876, 0.9692, 0.7484], ["O", 0.2315, 0.4995, 0.7976], ["O", 0.0001, 0.9966, 0.6389], ["Ga", 0.7331, 0.9231, 0.8875], ["O", 0.1679, 0.3178, 0.9629], ["Ta", 0.228, 0.1503, 0.7806], ["O", 0.4812, 0.8599, 0.8314], ["Ga", 0.3464, 0.3594, 0.9457], ["O", 0.3401, 0.1893, 0.9642], ["O", 0.9858, 0.8966, 0.854], ["O", 0.4705, 0.9768, 0.7352], ["Ga", 0.9404, 0.5468, 0.828], ["O", 0.5143, 0.8495, 0.682], ["Ga", 0.3628, 0.9838, 0.7653], ["Ta", 0.3912, 0.9132, 0.699], ["O", 0.7325, 0.4167, 0.7478], ["O", 0.8264, 0.6897, 0.6357], ["Ga", 0.4958, 0.2039, 0.9385], ["O", 0.1748, 0.8251, 0.9621], ["O", 0.9331, 0.7254, 0.687], ["O", 0.4929, 0.9911, 0.9645], ["O", 0.1898, 0.7925, 0.7007], ["Ga", 0.5247, 0.5081, 0.8958], ["Ga", 0.1231, 0.4499, 0.7104], ["Ga", 0.3478, 0.8949, 0.937], ["O", 0.9798, 0.8028, 0.9168], ["Ga", 0.54, 0.3509, 0.7366], ["O", 0.4467, 0.4625, 0.8596], ["Ga", 0.8061, 0.3623, 0.7114], ["Ta", 0.1808, 0.5314, 0.9021], ["O", 0.9906, 0.5038, 0.6946], ["O", 0.8468, 0.0488, 0.7452], ["O", 0.8985, 0.6173, 0.8615], ["O", 0.0591, 0.6174, 0.9057], ["O", 0.3128, 0.1631, 0.6375], ["O", 0.9948, 0.0063, 0.9639]]}, "definitions": "The barrier for holes is the channel's valence edge less the insulator's, and that for electrons is the insulator's conduction edge less the channel's. By our own rule, the glass's valence edge passes over one filled level for every 20 anions, which in oxides usually puts it 0.2 to 0.7 eV under the highest, and with nitrogen can put it further. Its conduction edge passes over up to as many empty levels that are spread over fewer than ten atoms.", "run_times": ["r²SCAN and HSE06 on the channel's crystal (8 atoms): 8 s on 16 vCPUs (Intel Xeon).", "melt, quench and vibrations of the glass with PET-MAD, 6 runs (110 atoms): 1,133 to 1,298 s each on 4 vCPUs (Intel Xeon).", "r²SCAN relaxation of the glass in the DFT code, 6 runs (110 atoms): 248 to 396 s each on 16 vCPUs (AMD EPYC, Intel Xeon).", "levels of the glass in the DFT code, once with HSE06 and twice with dielectric-dependent PBE0, 6 runs (110 atoms): 344 to 570 s each on 16 vCPUs (AMD EPYC).", "melt and quench of the insulator on the channel with PET-MAD, 10 runs (284 atoms): 977 to 1,609 s each on 16 vCPUs (AMD EPYC, Intel Xeon).", "r²SCAN relaxation of the stack in the DFT code, 10 runs (380 atoms): 268 to 787 s each on 16 vCPUs (Intel Xeon)."]}